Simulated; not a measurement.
{"formula": "Ba6RhSe2I3", "space_group": "C2/m", "property": "electric field gradients and quadrupole couplings", "method": {"name": "r²SCAN+rVV10", "program": "dft", "known_error": "In our tests on 74 crystals, none a known magnet or with a U, 83 quadrupole couplings lay typically 10% from the measured ones, but small ones can be far off, and in four salts with nearly degenerate d orbitals Fe's Mössbauer splittings were mostly 1.6 to 3 times too large."}, "notes": ["The gradients are for atoms at rest. Vzz is the tensor's principal value of largest size. A coupling is the size of eQVzz/h, for the isotope's tabulated quadrupole moment Q (Stone, IAEA, INDC(NDS)-0833, 2021). A site's number counts its element's sites in the structure's order.", "Spin–orbit coupling is left out, which can move the gradients at and beside I. In our tests it moved some heavy elements' by next to nothing, and Bi's in Bi₂Se₃ by over half.", "The gradients are those of the magnetic state, whose order, uneven filling of the orbitals or slight distortion can give a site a gradient or an asymmetry that the structure's symmetry forbids. Where it makes a site's atoms differ, the largest is given. An NQR line leaves out the hyperfine field of that order, which would split it.", "The remaining notes are on the crystal's structure and ground state.", "r²SCAN+rVV10 can give a metal moments that are too large, or that the real one lacks, and can choose the wrong order."], "caution": "Some of these results are doubtful; see the notes after them.", "values": {"sites": {"Ba1": {"Vzz_1e21_V_per_m2": -2.7, "asymmetry": 0.0, "isotope": "137Ba", "quadrupole_coupling_size_MHz": 15.4, "highest_NQR_line_MHz": 7.71}, "Ba2": {"Vzz_1e21_V_per_m2": 3.76, "asymmetry": 0.25, "isotope": "137Ba", "quadrupole_coupling_size_MHz": 21.4, "highest_NQR_line_MHz": 10.8}, "Rh": {"Vzz_1e21_V_per_m2": -12.6, "asymmetry": 0.7}, "Se": {"Vzz_1e21_V_per_m2": 1.84, "asymmetry": 0.43}, "I1": {"Vzz_1e21_V_per_m2": 2.57, "asymmetry": 0.78, "Vzz_axis": "at 66° to its shortest bond (to Ba)", "isotope": "127I", "quadrupole_coupling_size_MHz": 42.7, "highest_NQR_line_MHz": 11.7}, "I2": {"Vzz_1e21_V_per_m2": 2.03, "asymmetry": 0.1, "Vzz_axis": "at 58° to its shortest bond (to Ba)", "isotope": "127I", "quadrupole_coupling_size_MHz": 33.8, "highest_NQR_line_MHz": 10.1}}}, "structure": {"cell": {"a": 8.215, "b": 14.083, "c": 8.656, "beta": 109.02}, "sites": [["Ba", "4i", 0.256, 0, 0.7871], ["Ba", "8j", 0.2219, 0.1538, 0.2015], ["Rh", "2a", 0, 0, 0], ["Se", "4g", 0, 0.3314, 0], ["I", "2d", 0, 0.5, 0.5], ["I", "4h", 0, 0.1749, 0.5]], "relaxed_in": "r²SCAN+rVV10", "starting_structure": "a calculated one from the Alexandria database"}, "ground_state": {"method": "r²SCAN+rVV10", "program": "dft", "energy_above_hull_meV_per_atom": 8, "magnetic_order": "ferromagnetic", "kind_of_order_is_decided_in_this_method": false}, "notes_on_the_results": {"notes": ["By Löwdin's projections, I1's p orbital along the axis of Vzz holds 1.75 electrons, and the two across it 1.77 each on average; I2's p orbital along the axis of Vzz holds 1.75 electrons, and the two across it 1.78 each on average. These counts move charge from anions to cations, so they compare only between sites with like neighbours, and to about 0.03 electron. In our tests an imbalance of under 0.2 electron followed the gradient poorly.", "At Ba1, Ba2, Rh and Se, a coarser mesh of k-points may change the gradient by up to a quarter, or by 0.04 × 10²¹ V/m² where it is small.", "The remaining notes are on the crystal's structure and ground state.", "The magnetic order is undecided, since a rougher run with opposed spins, which are slight within the atomic spheres, ended near or below parallel spins and wasn't followed up."]}, "run_times": {"this_property": ["r²SCAN+rVV10 single point with electric field gradients, 2 runs (12 atoms, spin-polarised): 2.2 min (192 k-points) and 4.5 min (448 k-points) on 16 vCPUs (Intel Xeon).", "r²SCAN+rVV10 single point (12 atoms, 192 k-points, spin-polarised): 3.1 min on 16 vCPUs (Intel Xeon).", "Together these used 2.6 vCPU-hours."]}}